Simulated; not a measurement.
{"series": "Decomposition of Rh(chd)(L) in the gas", "what_changes": "the ligand L", "about": "These values are gathered from the members' own records, and the series may have further members that aren't given here. A pair of members is compared in the methods that have both. The methods disagree on it if two put it in opposite orders, each by more than any stated margin, and it's otherwise too close to tell if one is within that margin. Signs are counted likewise. A percentage is null where the mean size is within the margin. Agreement between methods doesn't show that they're right.", "quantities": [{"quantity": "log10 of the forward rate per second of the first step of decomposition, or of a ceiling on it, at 300 °C", "methods_and_checks": ["Single points in Gaussian bases in the DFT code, on PBE0-D3(BJ) structures, for the single steps that a search with the learned potential OrbMol-v2 found likeliest. Saddles have transition-state theory's rates, and bonds that break without one a ceiling, from rejoining at every collision. The rates are for 10 Pa of the vapour in 100 Pa of N2, and are forward ones alone, so less is lost where the products rejoin. Surfaces, chains and routes of several steps aren't counted, and can be far faster. Against 5 measured rates of silanes' and aluminium alkyls' eliminations at high pressure, the rates were off by a mean factor of 18.1 in ωB97M-V, 19.8 in PBE0-D3(BJ) and 86.0 in r²SCAN-D4. As free-energy barriers, in ωB97M-V, 8 differences between them of over 0.2 eV (0.68 on average) were 29% off, and 100% had the right sign. So ωB97M-V missed our pass mark (tenfold, with differences under 50% off and 85% right in sign). No transition metal's rate was checked, nor the slowing at low pressure."], "members": [{"member": "Rh(EtCp)(chd)", "note": "In ωB97M-V at 300 °C the fastest is Rh(EtCp)(chd) → Rh(EtCp) + chd, which has only a ceiling. It's for single molecules, with no oligomer counted. Its own record has doubts.", "ωB97M-V": -7.1, "PBE0-D3(BJ)": -8.9, "r²SCAN-D4": -10.7, "ωB97M(2)": -13.0, "CCSD(T)": -11.8}, {"member": "Rh(MeCp)(chd)", "note": "In ωB97M-V at 300 °C the fastest is Rh(MeCp)(chd) → Rh(MeCp) + chd, which has only a ceiling. It's for single molecules, with no oligomer counted. Its own record has doubts.", "ωB97M-V": -7.5, "PBE0-D3(BJ)": -9.3, "r²SCAN-D4": -11.2, "ωB97M(2)": -13.4, "CCSD(T)": -12.2}], "agreement": {"margin": 0.5, "all methods": {"on_each_member's_sign": {"agree": 2, "disagree": 0}, "on_each_pair's_order": {"agree": 0, "disagree": 0, "too_close_to_tell": 1}}, "PBE0-D3(BJ) against ωB97M-V": {"on_each_member's_sign": {"agree": 2, "disagree": 0}, "on_each_pair's_order": {"agree": 0, "disagree": 0, "too_close_to_tell": 1}, "mean_difference": -1.8, "mean_absolute_difference_as_percent_of_the_mean_size": 24.7, "mean_absolute_difference_in_changes_between_members_as_percent_of_their_mean_size": null}, "r²SCAN-D4 against ωB97M-V": {"on_each_member's_sign": {"agree": 2, "disagree": 0}, "on_each_pair's_order": {"agree": 0, "disagree": 0, "too_close_to_tell": 1}, "mean_difference": -3.65, "mean_absolute_difference_as_percent_of_the_mean_size": 50.0, "mean_absolute_difference_in_changes_between_members_as_percent_of_their_mean_size": null}, "ωB97M(2) against ωB97M-V": {"on_each_member's_sign": {"agree": 2, "disagree": 0}, "on_each_pair's_order": {"agree": 0, "disagree": 0, "too_close_to_tell": 1}, "mean_difference": -5.9, "mean_absolute_difference_as_percent_of_the_mean_size": 80.8, "mean_absolute_difference_in_changes_between_members_as_percent_of_their_mean_size": null}, "CCSD(T) against ωB97M-V": {"on_each_member's_sign": {"agree": 2, "disagree": 0}, "on_each_pair's_order": {"agree": 0, "disagree": 0, "too_close_to_tell": 1}, "mean_difference": -4.7, "mean_absolute_difference_as_percent_of_the_mean_size": 64.4, "mean_absolute_difference_in_changes_between_members_as_percent_of_their_mean_size": null}}}]}